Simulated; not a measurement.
{"formula": "Ag2GaAl", "space_group": "Pmm2", "property": "electric field gradients and quadrupole couplings", "method": {"name": "r²SCAN", "program": "dft", "known_error": "In our tests on 74 crystals, 83 quadrupole couplings of various elements lay typically 10% from the measured ones, and within 25% four times in five, though small ones can be far off."}, "notes": ["The gradients are for atoms at rest. Vzz is the tensor's principal value of largest size. A coupling is the size of eQVzz/h, for the isotope's tabulated quadrupole moment Q (Stone, IAEA, INDC(NDS)-0833, 2021). A site's number counts its element's sites in the structure's order."], "caution": "Some of these results are doubtful; see the notes after them.", "values": {"sites": {"Ag1": {"Vzz_1e21_V_per_m2": -1.33, "asymmetry": 0.76}, "Ag2": {"Vzz_1e21_V_per_m2": -0.58, "asymmetry": 0.01}, "Ga": {"Vzz_1e21_V_per_m2": -3.25, "asymmetry": 0.24, "isotope": "69Ga", "quadrupole_coupling_size_MHz": 13.4, "highest_NQR_line_MHz": 6.79}, "Al": {"Vzz_1e21_V_per_m2": -1.46, "asymmetry": 0.87, "Vzz_axis": "along c", "isotope": "27Al", "quadrupole_coupling_size_MHz": 5.17, "highest_NQR_line_MHz": 1.4}}}, "structure": {"cell": {"a": 2.912, "b": 4.768, "c": 4.779}, "sites": [["Ag", "1a", 0, 0, 0], ["Ag", "1d", 0.5, 0.5, 0.2003], ["Ga", "1b", 0, 0.5, 0.6923], ["Al", "1c", 0.5, 0, 0.5049]], "relaxed_in": "r²SCAN", "starting_structure": "a calculated one from the Alexandria database"}, "ground_state": {"method": "r²SCAN", "program": "dft", "energy_above_hull_meV_per_atom": 37, "magnetic_order": "none"}, "notes_on_the_results": {"notes": ["By Löwdin's projections, Al's p orbital along the axis of Vzz holds 0.94 electrons, and the two across it 0.70 each on average. These counts move charge from anions to cations, so they compare only between sites with like neighbours, and to about 0.03 electron. In our tests such counts followed large changes of a gradient, but not always those of about 10%.", "At Ag1, Ag2 and Ga, a coarser mesh of k-points may change the gradient by up to a quarter, or by 0.04 × 10²¹ V/m² where it is small.", "Where the asymmetry is near 1, Vzz's sign and axis say little."]}, "run_times": {"this_property": ["r²SCAN single point with electric field gradients, 2 runs (4 atoms): 18 s (5,760 k-points) and 40 s (15,028 k-points) on 16 vCPUs (AMD EPYC).", "r²SCAN single point (4 atoms, 3,200 k-points): 57 s on 4 vCPUs (AMD EPYC).", "Together these used 19 vCPU-minutes."]}}